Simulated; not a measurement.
{"formula": "La2NiPtO6", "space_group": "P2_1/c", "property": "electric field gradients and quadrupole couplings", "method": {"name": "r²SCAN+U (U = 2.4 eV on Ni)", "program": "our DFT code", "known_error": "In our tests on 74 crystals, none a known magnet or with a U, 83 quadrupole couplings lay typically 10% from the measured ones, but small ones can be far off, and in four salts with nearly degenerate d orbitals Fe's Mössbauer splittings were mostly 1.6 to 3 times too large."}, "notes": ["The gradients are for atoms at rest. Vzz is the tensor's principal value of largest size. A coupling is the size of eQVzz/h, for the isotope's tabulated quadrupole moment Q (Stone, IAEA, INDC(NDS)-0833, 2021). A site's number counts its element's sites in the structure's order.", "Spin–orbit coupling is left out, which can move the gradients at and beside Pt. In our tests it moved some heavy elements' by next to nothing, and Bi's in Bi₂Se₃ by over half.", "The gradient at Ni is less sure than the known error says. In our repeats of gradients over 0.3 × 10²¹ V/m² that passed our other checks, our DFT code's and VASP's sizes differed by over a quarter at 17 of 48 sites of Ni and 12 of 44 of Ir, against 4% of all others.", "The gradients are those of the magnetic state, whose order, uneven filling of the orbitals or slight distortion can give a site a gradient or an asymmetry that the structure's symmetry forbids. Where it makes a site's atoms differ, the largest is given. An NQR line leaves out the hyperfine field of that order, which would split it.", "The remaining notes are on the crystal's structure and ground state.", "In our tests on oxides of divalent Mn or Ni, the gap in r²SCAN with a U was mostly too narrow, by up to 1.8 eV.", "With spin–orbit coupling a gap in r²SCAN+U is usually too narrow, so it needn't be nearer the real one than the gap without.", "r²SCAN+U can choose the wrong magnetic order, or give one to a crystal that really has none."], "caution": "Some of these results are doubtful; see the notes after them.", "values": {"sites": {"La": {"Vzz_1e21_V_per_m2": -11.4, "asymmetry": 0.4, "Vzz_axis": "at 52° to its shortest bond (to O)", "isotope": "139La", "quadrupole_coupling_size_MHz": 57.0, "highest_NQR_line_MHz": 12.0}, "Ni": {"Vzz_1e21_V_per_m2": -0.64, "asymmetry": 0.46, "isotope": "61Ni", "quadrupole_coupling_size_MHz": 2.52, "highest_NQR_line_MHz": 1.31}, "Pt": {"Vzz_1e21_V_per_m2": null}, "O1": {"Vzz_1e21_V_per_m2": 12.4, "asymmetry": 0.03, "isotope": "17O", "quadrupole_coupling_size_MHz": 7.65, "highest_NQR_line_MHz": 2.3}, "O2": {"Vzz_1e21_V_per_m2": 12.4, "asymmetry": 0.05, "isotope": "17O", "quadrupole_coupling_size_MHz": 7.67, "highest_NQR_line_MHz": 2.3}, "O3": {"Vzz_1e21_V_per_m2": 12.3, "asymmetry": 0.06, "isotope": "17O", "quadrupole_coupling_size_MHz": 7.63, "highest_NQR_line_MHz": 2.29}}}, "structure": {"cell": {"a": 5.571, "b": 5.671, "c": 9.664, "beta": 125.09}, "sites": [["La", "4e", 0.2386, 0.0489, 0.7495], ["Ni", "2a", 0, 0, 0], ["Pt", "2d", 0.5, 0, 0.5], ["O", "4e", 0.1616, 0.2046, 0.4539], ["O", "4e", 0.251, 0.7092, 0.4533], ["O", "4e", 0.3385, 0.0201, 0.2516]], "relaxed_in": "r²SCAN+U (U = 2.4 eV on Ni)", "starting_structure": "a calculated one from the Open Quantum Materials Database"}, "ground_state": {"method": "r²SCAN+U", "program": "our DFT code", "energy_above_hull_meV_per_atom": 0, "magnetic_order": "antiferromagnetic"}, "notes_on_the_results": {"notes": ["In 10²¹ V/m², Vzz comes out as +0.77 (asymmetry 0.99) at Pt. That isn't given as a value, since it's what is left of large parts that cancel, on which our codes have disagreed.", "Where the asymmetry is near 1, Vzz's sign and axis say little.", "The remaining notes are on the crystal's structure and ground state.", "The ground state's band edges weren't searched for again with spin–orbit coupling, so its gap with that may be too wide."]}, "run_times": {"this_property": ["Our DFT code, r²SCAN+U single point with electric field gradients (40 atoms, 80 k-points, spin-polarised): 39 s on 16 vCPUs (AMD EPYC)."]}}